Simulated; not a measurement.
{"formula": "Sr3BiO3Cl3", "space_group": "Pnma", "property": "band gap under pressure", "method": {"name": "r²SCAN, from cells of slightly less and more volume with the shape and atoms relaxed, at 0 K", "program": "dft", "known_error": "In our tests of r²SCAN on nine mostly stiff crystals without moments, the gap's dE/d ln V was on average 1.0 eV from the measured one and its dE/dP 7 meV per GPa, though a soft crystal's error per GPa can be many times that."}, "notes": ["The slopes leave out spin–orbit coupling, which can change them.", "The remaining notes are on the crystal's structure and ground state.", "With spin–orbit coupling a gap in r²SCAN is usually too narrow, so it needn't be nearer the real one than the gap without."], "caution": "The crystal's structure or ground state is in some doubt; see the notes after the results.", "structure": {"cell": {"a": 6.696, "b": 11.484, "c": 11.662}, "sites": [["Sr", "4c", 0.1533, 0.25, 0.0306], ["Sr", "8d", 0.1685, 0.0704, 0.3907], ["Bi", "4c", 0.0979, 0.25, 0.6302], ["O", "4c", 0.2927, 0.25, 0.4925], ["O", "8d", 0.0773, 0.624, 0.4501], ["Cl", "4c", 0.4154, 0.25, 0.2301], ["Cl", "8d", 0.0994, 0.5061, 0.1431]], "relaxed_in": "r²SCAN", "starting_structure": "a calculated one from the Materials Project"}, "values": {"gap_slope_with_pressure_meV_per_GPa": -97.6, "gap_slope_with_log_volume_eV": 3.03, "least_direct_gap_slope_with_log_volume_eV": 3.07, "hydrostatic_bulk_modulus_GPa": 31.0}, "ground_state": {"method": "r²SCAN", "program": "dft", "energy_above_hull_meV_per_atom": 0, "band_gap_eV": 4.47, "band_gap_with_spin_orbit_eV": 4.31, "magnetic_order": "none"}, "notes_on_the_results": {"notes": ["With 2% less and more volume (steps of 0.02 in ln V), and the shape and atoms relaxed, the pressure changes by +0.66 and −0.58 GPa, which is a bulk modulus of 31.0 GPa. Each 1% of volume changes a by 0.17%, b by 0.08% and c by 0.74%.", "The r²SCAN gap changes by −62 meV when squeezed and by +59 meV when stretched, so dE/d ln V is 3.03 eV and dE/dP is −97.6 meV per GPa.", "The least direct gap changes by −62 meV when squeezed and by +61 meV when stretched, so its dE/d ln V is 3.07 eV and its dE/dP is −98.9 meV per GPa.", "The remaining notes are on the crystal's structure and ground state.", "The ground state's band edges weren't searched for again with spin–orbit coupling, so its gap with that may be too wide.", "Without spin–orbit coupling, a wide gap in r²SCAN of an oxide of Bi is typically within about 10% of the measured edge of absorption."]}, "run_times": {"this_property": ["r²SCAN relaxation in a fixed cell, 8 runs (40 atoms, 54 k-points): from 30 s (4 steps) to 3.5 min (6 steps) on 16 vCPUs, summing to 11 min.", "r²SCAN single point with band energies, 3 runs (40 atoms, 12 k-points, bands at 20 k-points): 12 to 99 s each on 16 vCPUs, summing to 2.4 min.", "Together these used 3.5 vCPU-hours."]}}